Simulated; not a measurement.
{"formula": "Ag2MgAsS4", "space_group": "I-4", "property": "magnetic ground state among collinear orders", "method": {"name": "r²SCAN", "program": "dft", "known_error": "On metals with no moment on V to Ni or in an f shell in our tests, it told rightly whether a magnet has a net moment or is an antiferromagnet in 4 of 7, gave moments to 7 of 18 that have no magnetic order, and made weak magnets' moments several times too large. Its competing phases and elements may have used any of our builds. Put on one zero, their energies agreed within 0.13 meV per atom in nine of ten, but about one magnetic run in fifty ended in another state."}, "notes": ["The moments are spins alone, and a site's is that within a sphere whose radius is about 0.4 of its atom's shortest bond.", "A label such as Ag2 counts that element's sites, in the structure's order.", "The polarisation is averaged over about 0.1 eV."], "caution": "Some of these results are doubtful; see the notes after them.", "structure": {"cell": {"a": 5.811, "c": 10.971}, "sites": [["Ag", "2a", 0, 0, 0], ["Ag", "2c", 0, 0.5, 0.25], ["Mg", "2b", 0, 0, 0.5], ["As", "2d", 0, 0.5, 0.75], ["S", "8g", 0.2282, 0.2592, 0.6283]], "relaxed_in": "r²SCAN", "starting_structure": "a calculated one from the Alexandria database"}, "values": {"magnetic_order": "ferromagnetic", "kind_of_order_is_decided_in_this_method": false, "net_moment_μB_per_formula_unit": 0.78, "magnetisation_T": 0.049, "site_moments_μB": {"Ag2": 0.03, "As": 0.08, "S": 0.11}, "spin_polarisation_at_fermi_level_percent": 30, "list_of_orders": [{"order": "parallel spins", "energy_meV_per_magnetic_atom": 0}, {"order": "no moments", "energy_meV_per_magnetic_atom": 1.9}]}, "ground_state": {"method": "r²SCAN", "program": "dft", "energy_above_hull_meV_per_atom": 124}, "notes_on_the_results": {"notes": ["By their coarse meshes of k-points, the list's energies can be several meV off.", "In a separate calculation of its elastic constants at 0 K, a strain lowered the structure's energy, so it came out mechanically unstable. These values are for it undistorted.", "The magnetic order is undecided, since no order with opposed spins was tried. The values are for parallel spins. DFT often gives a metal weak moments that the real one lacks, so this one's may not be real.", "This is the lowest state found from two collinear starts. The list's distances and energies, per As or S atom, are from rougher runs with fewer k-points, on the structure relaxed from parallel spins. With the two compared states relaxed and with the full k-points, the best other state lies 1.1 meV per As or S atom higher.", "The majority spin has a gap of 1.21 eV, with the Fermi level within 0.05 eV of its lower edge."]}}